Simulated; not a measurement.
{"formula": "TlBr", "space_group": "Pm-3m", "property": "relaxed structure and ground state", "method": {"name": "AM05", "program": "VASP 6.6.1", "in_general": "The crystal is relaxed with density functional theory in VASP, a plane-wave PAW code, using AM05, a GGA functional, with spin. DFT starts from a learned potential's guess (PET-MAD or PET-OMat) where that lies near the starting structure, and from the starting structure too where the guess goes far. A few collinear magnetic orders are tried wherever a moment survives, and the relaxation keeps the starting symmetry unless such an order lowers it. All this is at 0 K, for perfectly ordered crystals, without zero-point energy, spin–orbit coupling, a Hubbard U or long-range dispersion forces. VASP gives the energies, forces and stresses, and our own optimiser moves the atoms and the cell, with the stress corrected for the finite cutoff.", "caveats": ["Spin–orbit coupling, which is left out, may narrow this gap. In our tests on 202 insulators with thallium, pooled over methods from PBE and r²SCAN to hybrids and G₀W₀, it took 0.15 eV off the gap in the median, and up to 1.0."]}, "values": {"volume_Å3_per_atom": 31.26, "density_g_per_cm3": 7.55, "formation_energy_eV_per_atom": -0.766, "band_gap_eV": 1.8, "least_direct_gap_eV": 1.8, "magnetic_order": "none"}, "structure": {"cell": {"a": 3.969}, "sites": [["Tl", "1a", 0, 0, 0], ["Br", "1b", 0.5, 0.5, 0.5]], "relaxed_in": "AM05", "starting_structure": "a measured one from the Crystallography Open Database", "before_relaxation": {"space_group": "Pm-3m", "cell": {"a": 3.98}, "sites": [["Tl", "1a", 0, 0, 0], ["Br", "1b", 0.5, 0.5, 0.5]]}}, "measured": ["Measured at an unlisted temperature: a = 3.980 Å (Wyckoff, Crystal Structures, volume 1, 1963; COD 9008825). The relaxed volume is 0.8% smaller."], "notes_on_the_results": {"notes": ["Relaxed TlBr: space group Pm-3m, 2 atoms in the primitive cell, 31.26 Å³ per atom, 7.55 g/cm³", "Neighbours: Tl has 8 Br at 3.44 Å [TlBr₈ cube]. Br has 8 Tl at 3.44 Å. The shortest Tl–Tl distance is 3.97 Å.", "Formation energy: −0.766 eV per atom, from hcp Tl (space group P6_3/mmc) and solid Br₂ (space group Cmce).", "Magnetism: no moments survive from a start with parallel spins.", "Band gap (AM05): 1.80 eV, direct, at X. Spin–orbit coupling, which is left out, may narrow this gap. In our tests on 202 insulators with thallium, pooled over methods from PBE and r²SCAN to hybrids and G₀W₀, it took 0.15 eV off the gap in the median, and up to 1.0."]}, "run_times": {"this_calculation": ["VASP, AM05 single point (2 atoms, 5×5×5 k-mesh, spin-polarised, light settings): 10 s on 16 vCPUs (AMD EPYC).", "The learned potential PET-OMat, finite-difference Hessian to precondition DFT's relaxation, 2 runs (2 atoms): 8 to 9 s each on 4 vCPUs (AMD EPYC).", "VASP, AM05 relaxation, 2 runs (2 atoms, 3 steps): 25 s (5×5×5 k-mesh) and 29 s (500 k-points) on 16 vCPUs (AMD EPYC).", "VASP, AM05 single point with band energies (2 atoms, 128 k-points, bands at 49 k-points): 18 s on 16 vCPUs (AMD EPYC).", "Together these used 23 vCPU-minutes."]}}